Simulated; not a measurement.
{"formula": "YFe2AlC", "space_group": "Cmcm", "property": "plasma frequency and Fermi velocity", "method": {"name": "r²SCAN", "program": "The DFT code and BoltzTraP2 26.3.1", "known_error": "In our tests on 28 metals, its plasma frequencies missed the measured ones by 13% in the median and were mostly too high, most of all in the magnets Fe and FeSn, at 1.7 and 2.6 times the measured."}, "notes": ["BoltzTraP2 interpolated the bands from 335 irreducible k-points. The sums over the Fermi surface are at 300 K, without spin–orbit coupling. The plasma frequency is Drude's, unscreened. All electrons are taken to have one mean free path λ, which isn't calculated. Correlations that make electrons heavier are left out.", "These are the figures of the magnetic order that is given, and can change much with that order.", "The remaining notes are on the crystal's structure and ground state.", "r²SCAN puts the magnetic metals Cr, Fe and Co too low in energy beside many of their compounds, so one that has been made can seem unstable, most of all where that element is among its competing phases.", "r²SCAN can give a metal moments that are too large, or that the real one lacks, and can choose the wrong order."], "structure": {"cell": {"a": 3.602, "b": 10.886, "c": 7.322}, "sites": [["Y", "4c", 0, 0.462, 0.25], ["Fe", "8f", 0, 0.1639, 0.0508], ["Al", "4c", 0, 0.7355, 0.25], ["C", "4a", 0, 0, 0]], "relaxed_in": "r²SCAN", "starting_structure": "a calculated one from the Alexandria database"}, "values": {"plasma_frequency_eV": 2.48, "rms_fermi_velocity_1e5_m_per_s": 3.3, "resistivity_times_mean_free_path_1e-16_ohm_m2": 29.2, "lowest_plasma_frequency_eV": 1.43, "highest_plasma_frequency_eV": 3.0, "resistivity_times_mean_free_path_along_best_axis_1e-16_ohm_m2": 21.0, "resistivity_times_mean_free_path_along_worst_axis_1e-16_ohm_m2": 70.9}, "ground_state": {"method": "r²SCAN", "program": "dft", "energy_above_hull_meV_per_atom": 97, "magnetic_order": "antiferromagnetic"}, "notes_on_the_results": {"notes": ["The plasma frequency is 3.00 eV along c, 2.71 along a and 1.43 along b, with a root mean square of 2.48. On their own k-mesh, these sums have 0.31 states per eV and atom at the Fermi level.", "The resistivity times λ is 21.0 × 10⁻¹⁶ Ω m² along c, 24.4 along a and 70.9 along b, with a harmonic mean of 29.2."]}, "run_times": {"this_property": ["r²SCAN single point with band energies, 5 runs (20 atoms, 300 k-points, spin-polarised): from 34 s (bands at 60 k-points) to 2.0 min (bands at 320 k-points) on 16 vCPUs, summing to 4.6 min.", "BoltzTraP2, band interpolation and Boltzmann transport, 3 runs (20 atoms, 20 bands): from 4 s (144 irreducible k-points) to 9 s (335 irreducible k-points) on 4 vCPUs (AMD EPYC), summing to 18 s.", "Together these used 74 vCPU-minutes."]}}